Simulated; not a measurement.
{"formula": "C14H16N2O8Zn", "space_group": "P-1", "property": "refractive index and optical absorption", "method": {"name": "r²SCAN+rVV10 by independent particles, moved to HSE06's gap, without excitons, local fields, phonons or spin–orbit coupling", "program": "dft", "known_error": "In our tests on 54 crystals with direct gaps over 1.2 eV, it missed the refractive index measured below the gap by 3% on average, while Abbe numbers were about a quarter too high, and absorption near the edge was often only half the measured."}, "notes": ["Local fields would lower the index and the absorption most for light polarised perpendicular to its layers. In our tests on four layered semiconductors, that index less the one within the layers was 0.2 to 0.6 too high, so a large birefringence may be half the real one, and a small one many times too small or of the wrong sign.", "The onsets share the error of HSE06's gap. In our tests on 150 semiconductors to which it gave 1 to 4 eV, HSE06 missed the measured gap by 0.3 eV on average, and was up to about 1 eV too narrow in ionic ones.", "Coordinates of k are in the reciprocal axes of the conventional cell.", "The remaining notes are on the crystal's structure and ground state.", "The gap in r²SCAN+rVV10 is typically 20 to 30% too narrow, by our tests."], "values": {"refractive_index_at_long_wavelengths": 1.85, "electronic_permittivity": 3.49, "refractive_index_at_589_nm": 1.95, "refractive_index_at_589_nm_by_polarisation": {"at 24° from b": 1.54, "at 37° from a": 1.87, "at 23° from c": 2.44}, "birefringence_at_long_wavelengths": 0.657, "birefringence_at_589_nm": 0.9, "abbe_number": 8.0, "onset_of_direct_absorption_at_1_per_μm_eV": 3.06, "onset_above_band_gap_eV": 0.19, "onset_of_direct_absorption_at_10_per_μm_eV": 3.14, "direct_absorption_at_589_nm_per_μm": 0, "efficiency_of_an_ideal_solar_cell_0.5_μm_thick_by_direct_absorption_percent": 3.6}, "structure": {"cell": {"a": 5.315, "b": 7.014, "c": 9.787, "alpha": 88.05, "beta": 84.94, "gamma": 74.6}, "sites": [["N", "2i", 0.1411, 0.3222, 0.8315], ["H", "2i", 0.18, 0.8236, 0.4227], ["H", "2i", 0.2539, 0.0479, 0.4398], ["H", "2i", 0.2321, 0.5271, 0.098], ["H", "2i", 0.3473, 0.3842, 0.327], ["H", "2i", 0.3564, 0.794, 0.8485], ["H", "2i", 0.4363, 0.3058, 0.5163], ["H", "2i", 0.5134, 0.7945, 0.9825], ["H", "2i", 0.5146, 0.1797, 0.7547], ["Zn", "1a", 0, 0, 0], ["C", "2i", 0.0322, 0.4687, 0.57], ["C", "2i", 0.0403, 0.944, 0.6955], ["C", "2i", 0.09, 0.9816, 0.4351], ["C", "2i", 0.0959, 0.5539, 0.1883], ["C", "2i", 0.1528, 0.4797, 0.3169], ["C", "2i", 0.2803, 0.3504, 0.5972], ["C", "2i", 0.331, 0.2786, 0.7273], ["O", "2i", 0.1042, 1.0025, 0.1943], ["O", "2i", 0.1836, 0.2372, 0.9523], ["O", "2i", 0.2728, 0.8404, 0.6887], ["O", "2i", 0.3487, 0.782, 0.9503]], "relaxed_in": "r²SCAN+rVV10", "starting_structure": "a measured one from the Crystallography Open Database"}, "ground_state": {"method": "r²SCAN+rVV10", "program": "dft", "energy_above_hull_meV_per_atom": 235, "magnetic_order": "none"}, "notes_on_the_results": {"notes": ["Every transition is moved up by 0.89 eV, which makes the least direct gap 3.06 eV, as in HSE06. The band gap in HSE06 is 2.87 eV, and without phonons nothing is absorbed between the two.", "The transition across r²SCAN+rVV10's least direct gap, at the zone-boundary point k = (0.5, 0, 0), is allowed: its Kane energy 2|p|²/m is 1.13 eV, as a mean over polarisations.", "Some polarisation reaches 1 per μm at 3.06 eV, and at 4.40 eV all of them do, a spread of 1.34 eV. The first polarisation lies at 27° from c and the last at 18° from b, 72° apart.", "Up to 10 eV, the mean ε₂, smoothed, has 6 peaks, of which the lowest in energy and the most prominent are 5.2 at 3.4 eV, 1.5 at 5.5 eV, 2.1 at 6.3 eV and 1.7 at 7.8 eV.", "The mean indices, the absorption, its onsets and the efficiency are from n and k averaged over the three principal polarisations, whose permittivities are the eigenvalues of the complex tensor. The electronic permittivity is the mean of those eigenvalues in the static limit, and so needn't be the mean index squared.", "Sunlight (AM1.5G) offers 2.6 mA/cm² above the band gap of 2.87 eV, of which a film 500 nm thick on a mirror, with no reflection at its front, absorbs 1.5 by direct transitions. With only the radiative loss of a perfect absorber with that gap, a film's efficiency would be 3.6%.", "The remaining notes are on the crystal's structure and ground state.", "Its volume ends 6% smaller than in the measured structure from which it began. The calculation leaves out thermal and zero-point expansion."]}, "run_times": {"this_property": ["HSE06 single point with band energies (41 atoms, 30 k-points, bands at 6 k-points): 33 s on 16 vCPUs (AMD EPYC).", "r²SCAN+rVV10 single point with independent-particle optics, 2 runs (41 atoms, 60 k-points): 20 s (1 k-point for the optics, 52 empty bands) and 3.3 min (91 empty bands) on 16 vCPUs (AMD EPYC).", "Together these used 67 vCPU-minutes."]}}